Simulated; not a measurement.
{"formula": "NaHgGaF6", "space_group": "P-31c", "property": "spin–orbit splittings at the band edges", "method": {"name": "r²SCAN with spin–orbit coupling", "program": "dft", "known_error": "In our tests on 11 semiconductors with no atom heavier than tellurium, r²SCAN's split-off energies were typically 5% under the measured ones (in Carrier and Wei, arXiv:cond-mat/0403409), while its gaps are usually too narrow, and its spin splittings have had only one test against measurement (Sakano et al., arXiv:1205.3005)."}, "notes": ["The bands, and so the gap, were made self-consistent with spin–orbit coupling, with no atom moved.", "The crystal has an inversion, which with time reversal keeps every level twofold, so no band's spins are split.", "The remaining notes are on the crystal's structure and ground state.", "The gap of a halide in r²SCAN is typically 25 to 35% too narrow, by our tests.", "With spin–orbit coupling a gap in r²SCAN is usually too narrow, so it needn't be nearer the real one than the gap without."], "structure": {"cell": {"a": 5.617, "c": 9}, "sites": [["Na", "2b", 0, 0, 0], ["Hg", "2c", "1/3", "2/3", 0.25], ["Ga", "2d", "2/3", "1/3", 0.25], ["F", "12i", 0.0551, 0.383, 0.6326]], "relaxed_in": "r²SCAN", "starting_structure": "a calculated one from the Alexandria database"}, "values": {"r²SCAN_gap_without_the_coupling_eV": 3.58, "r²SCAN_gap_with_the_coupling_eV": 3.4, "valence_top_at": "Γ", "conduction_bottom_at": "Γ", "valence_spin_splitting_meV": 0, "valence_spin_splitting_coefficient_α_eV_Å": 0, "conduction_spin_splitting_meV": 0, "conduction_spin_splitting_coefficient_α_eV_Å": 0}, "ground_state": {"method": "r²SCAN", "program": "dft", "energy_above_hull_meV_per_atom": 25, "magnetic_order": "none"}, "notes_on_the_results": {"notes": ["Without the coupling, neither edge is a threefold level that lies clear of the other bands, so no split-off energy is given."]}, "run_times": {"this_property": ["r²SCAN+SOC single point with band energies (18 atoms, 48 k-points, with a search for the band edges over many further k-points): 6 s on 16 vCPUs (AMD EPYC)."]}}